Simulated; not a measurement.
{"formula": "V4Cr5Al", "space_group": "P4/mmm", "property": "magnetocrystalline anisotropy and orbital moments", "method": {"name": "r²SCAN with spin–orbit coupling, in the projected form, by second variation, summed by tetrahedra", "program": "dft", "known_error": "On 20 ferromagnetic metals in our tests, given their measured structures and orders, it had the measured easy direction for 16 and the anisotropy constant within a factor of two for 10, but another order can reverse its sign. r²SCAN has no unique form for spins that can tilt. On 60 random magnets with small cells, in the DFT code but with smearing, older PAW data and coarser k-meshes, the spin–orbit part in its multicollinear form, which we trust less, differed from the projected form's by a median of 21%, and had the other sign for 6. In the projected form, second variation came within 10% of self-consistent runs for 56 of the 58 of those that had both."}, "notes": ["In the calculated order, spins are opposed in all of the Cr3–V2 pairs at 2.54 Å and in all of the Cr1–V1 pairs at 2.56 Å. An element's sites are numbered as they come in the structure. The real crystal's pattern can be another.", "The anisotropy field is 2K/M, the magnetic hardness is √(K/μ₀M²), and the bound on the energy product is for a coercivity as large as that field.", "The anisotropy is for 0 K, and includes the dipolar energy. We haven't tested the orbital moments against measurements.", "The remaining notes are on the crystal's structure and ground state.", "r²SCAN puts the magnetic metals Cr, Fe and Co too low in energy beside many of their compounds, so one that has been made can seem unstable, most of all where that element is among its competing phases.", "r²SCAN can give a metal moments that are too large, or that the real one lacks, and can choose the wrong order."], "structure": {"cell": {"a": 2.974, "c": 14.853}, "sites": [["V", "2g", 0, 0, 0.0981], ["V", "2g", 0, 0, 0.2968], ["Cr", "1c", 0.5, 0.5, 0], ["Cr", "2h", 0.5, 0.5, 0.1978], ["Cr", "2h", 0.5, 0.5, 0.3928], ["Al", "1b", 0, 0, 0.5]], "relaxed_in": "r²SCAN", "starting_structure": "a calculated one from the Alexandria database"}, "values": {"anisotropy_constant_MJ_per_m3": 0.068, "anisotropy_energy_meV_per_magnetic_atom": 0.0062, "easy_axis": "c", "direction_is_clear_of_the_k_point_error": true, "anisotropy_field_T": 0.33, "magnetic_hardness_parameter": 0.56, "bound_on_the_energy_product_kJ_per_m3": 55, "spin_magnetisation_T": 0.52, "orbital_moments_μB": {"spins along c": {"V1": -0.013, "V2": -0.015, "Cr1": -0.008, "Cr2": -0.009, "Cr3": -0.009}, "spins along a": {"V1": -0.014, "V2": -0.015, "Cr1": -0.009, "Cr2": -0.009, "Cr3": -0.009}}}, "ground_state": {"method": "r²SCAN", "program": "dft", "energy_above_hull_meV_per_atom": 89, "magnetic_order": "ferrimagnetic"}, "notes_on_the_results": {"notes": ["Spin–orbit coupling is added to the collinear state by second variation. In r²SCAN the spin moments within atomic spheres are V1 −1.02, V2 −1.20, Cr1 1.75, Cr2 1.87, Cr3 2.38, Al −0.06 μB. The magnetic atoms are taken to be those of V1, V2, Cr1, Cr2 and Cr3.", "The easy axis is c. Spins at right angles to it, along a, cost 0.0062 meV per magnetic atom more, so K = 0.068 MJ/m³, to within about 0.002 from the k-points and how they are summed.", "In meV per magnetic atom, the energy along a less that along c is made of +0.0081 from spin–orbit coupling in second variation with smearing, +0.0004 from removing the smearing and −0.0024 from the dipolar fields between the atoms (without a sample's shape). Half the change in each element's spin–orbit energy is V −0.0018, Cr +0.0100, Al −0.0002. That splits what two elements cause together equally between them, and would add up to the first part if second order were exact.", "Orbital moments are means over a site's atoms, projected on orthogonalised (Löwdin) atomic orbitals, in second variation, and positive where parallel to the atom's spin.", "The dipolar part is summed over the spin density of the run without spin–orbit coupling. It leaves out each atom's field on itself, taking an atom to be all the points that lie nearest to it. With touching spheres as the atoms, it would be −0.0022 meV per magnetic atom, in place of −0.0024.", "In its projected form, r²SCAN sees the spin density only along the direction that is being tested, so a tilt of the spins away from that direction has no exchange field.", "The finest k-mesh has 4,056 points. The directions' energies are summed on it by tetrahedra, which have no smearing but converge more slowly with the k-mesh. The density, the spin and orbital moments and the elements' shares have a Gaussian smearing of 0.1 eV. The PAW data and the cutoff, of 528 eV, are the defaults of the DFT code."]}, "run_times": {"this_property": ["r²SCAN single point (10 atoms, 507 k-points, spin-polarised): 34 s on 4 vCPUs (Intel Xeon).", "NumPy and SciPy, dipolar sum over the spin density: 6 s on 4 vCPUs (Intel Xeon).", "r²SCAN single point with force-theorem magnetic anisotropy, continued from the converged state (10 atoms, 507 k-points, 4,056-point k-mesh for the non-self-consistent bands, spin-polarised): 5.2 min on 4 vCPUs (Intel Xeon).", "Together these used 24 vCPU-minutes."]}}